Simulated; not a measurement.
{"formula": "Ba3SrSn2O6", "space_group": "P-3m1", "property": "relaxed structure and formation energy", "method": {"name": "r²SCAN", "program": "dft", "known_error": "On oxides and halides in our tests, it missed measured formation enthalpies by 0.07 eV per atom and volumes by 1% on average. Its competing phases and elements may have used any of our builds. Put on one zero, their energies agreed within 0.13 meV per atom in nine of ten, but about one magnetic run in fifty ended in another state."}, "notes": ["The values with spin–orbit coupling rest on a further run, with no atom moved. All the others leave it out.", "The hull is built from a list of measured and predicted phases of these elements, in the same method. Most of those were relaxed by a learned potential and then loosely by DFT, which in a few left the potential's cell as it was.", "A label such as Ba1 counts that element's sites, in the structure's order.", "The formation energy is relative to bcc Ba, fcc Sr (ferromagnetic in r²SCAN, unlike the real metal; the moments lower that metal by about 8 meV per Sr atom), grey Sn and O₂ molecules.", "Our list of phases has no other structure of this formula, so none was compared.", "The gap in r²SCAN is typically 20 to 30% too narrow, by our tests."], "caution": "Some of these results are doubtful; see the notes after them.", "structure": {"cell": {"a": 6.256, "c": 7.099}, "sites": [["Ba", "1a", 0, 0, 0], ["Ba", "2d", "1/3", "2/3", 0.3818], ["Sr", "1b", 0, 0, 0.5], ["Sn", "2d", "1/3", "2/3", 0.8617], ["O", "6i", 0.1772, 0.8228, 0.7043]], "relaxed_in": "r²SCAN", "before_relaxation": {"source": "a calculated one from the Alexandria database", "space_group": "P-3m1", "cell": {"a": 6.346, "c": 7.154}, "sites": [["Ba", "1a", 0, 0, 0], ["Ba", "2d", "1/3", "2/3", 0.381], ["Sr", "1b", 0, 0, 0.5], ["Sn", "2d", "1/3", "2/3", 0.8615], ["O", "6i", 0.1767, 0.8233, 0.7042]]}}, "values": {"formation_energy_eV_per_atom": -2.472, "energy_above_hull_meV_per_atom": 14, "cohesive_energy_eV_per_atom": 5.09, "band_gap_eV": 2.28, "gap_is_direct": false, "least_direct_gap_eV": 2.63, "density_g_per_cm3": 5.75, "volume_Å3_per_atom": 20.05, "magnetic_order": "none", "formation_energy_with_spin_orbit_eV_per_atom": -2.469, "band_gap_with_spin_orbit_eV": 2.28, "least_direct_gap_with_spin_orbit_eV": 2.6, "dimensions_of_bonding": 3, "is_polar": false, "nearest_neighbours_Å": {"Sn–O": 2.03, "Sr–O": 2.41, "Ba–O": 2.84}, "neighbours": {"Ba1": "6 O at 2.84 Å", "Ba2": "9 O (3 at 2.85 and 6 at 3.19 Å)", "Sr": "6 O at 2.41 Å [SrO₆ octahedron]", "Sn": "3 O at 2.03 Å [SnO₃ trigonal pyramid]", "O": "1 Sn at 2.03 Å, 1 Sr at 2.41 Å and 4 Ba (1 at 2.84, 1 at 2.85 and 2 at 3.19 Å)"}, "shortest_distances_of_other_pairs_Å": {"Ba–Sn": 3.41, "Ba–Sr": 3.55, "Ba–Ba": 3.98}, "lowest_mixture_of_other_formulas": [{"formula": "Ba2SnO4", "space_group": "I4/mmm", "share_of_atoms": 0.7, "formation_energy_eV_per_atom": -2.612, "structure_is_from": "the Materials Project"}, {"formula": "SrO", "space_group": "Fm-3m", "share_of_atoms": 0.167, "formation_energy_eV_per_atom": -2.976, "structure_is_from": "the Materials Project"}, {"formula": "BaSn2", "space_group": "P-3m1", "share_of_atoms": 0.1, "formation_energy_eV_per_atom": -0.696, "structure_is_from": "the Materials Project"}, {"formula": "BaO", "space_group": "Fm-3m", "share_of_atoms": 0.033, "formation_energy_eV_per_atom": -2.759, "structure_is_from": "the Materials Project"}], "energy_above_that_mixture_meV_per_atom": 14}, "notes_on_the_results": {"notes": ["A learned potential took the relaxation's first steps, and DFT finished it. Its relaxation looked for no distortion of lower symmetry, except any that an order of spins or orbitals brings. A separate calculation of its harmonic phonons, in the same method, gave an imaginary mode. That may mean that the crystal would distort at 0 K. These values are for the structure as given.", "Through its 6 O, Ba1 shares faces with 2 Sr, edges with 6 Ba, and corners with 6 Ba (Ba–O–Ba 174°) and 6 Sn. Through its 9 O, Ba2 shares faces with 3 Ba, 3 Sr and 1 Sn, edges with 3 Ba and 3 Sn, and corners with 9 Ba. Through its 6 O, Sr shares faces with 8 Ba, and corners with 6 Sn. Through its 3 O, Sn shares a face with 1 Ba, edges with 3 Ba, and corners with 3 Ba and 3 Sr.", "The relaxed crystal is itself among the listed phases, one from Alexandria.", "No moments survive from a start with parallel spins.", "The band gap is indirect, from Γ to K. The least direct gap lies at Γ."]}, "run_times": {"relaxation_and_ground_state": ["The learned potential PET-MAD, first guess at the structure, which DFT may not use (12 atoms): 11 s on 4 vCPUs (AMD EPYC).", "r²SCAN single point, 3 runs (12 atoms): from 5 s (36 k-points) to 12 s (4×4×4 k-mesh, spin-polarised) on 4 vCPUs, summing to 27 s.", "r²SCAN relaxation (12 atoms, 4×4×4 k-mesh, 5 steps): 6 s on 4 vCPUs (AMD EPYC 9R45).", "r²SCAN single point with band energies, 2 runs (12 atoms, 4×4×4 k-mesh): 6 s (bands at 7 k-points) and 7 s (bands at 39 k-points) on 4 vCPUs (AMD EPYC).", "r²SCAN+SOC single point with band energies (12 atoms, 36 k-points, bands at 10 k-points): 10 s on 4 vCPUs (Intel Xeon 6975P-C).", "Together these used 4.5 vCPU-minutes."]}}